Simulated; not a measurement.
{"formula": "RbTlMoO4", "space_group": "P2_1/m", "property": "band gap", "method": {"name": "HSE06, without phonons or spin–orbit coupling, but for the values that name the coupling", "program": "dft"}, "notes": ["HSE06's band edges were sought on its k-mesh, at points where the ground state's bands lie at or near their edges, and where its own levels pointed to a narrower gap. So a place that symmetry doesn't fix is usually taken from those bands, and is only rough.", "The change that spin–orbit coupling makes to the gap is from HSE06 made self-consistent with it.", "Coordinates of k are in the reciprocal axes of the conventional cell."], "values": {"band_gap_eV": 4.13, "gap_type": "indirect", "valence_top_at": "zone-boundary point k = (0, 0, 0.5)", "conduction_bottom_at": "near k = (0.5, 0.22, 0)", "least_direct_gap_eV": 4.42, "least_direct_gap_at": "zone-boundary point k = (0, 0, 0.5)", "band_gap_with_spin_orbit_eV": 4.01, "least_direct_gap_with_spin_orbit_eV": 4.2}, "structure": {"cell": {"a": 5.221, "b": 6.072, "c": 9.034, "beta": 97.37}, "sites": [["Rb", "2e", 0.127, 0.25, 0.1215], ["Tl", "2e", 0.7775, 0.25, 0.4783], ["Mo", "2e", 0.4504, 0.25, 0.783], ["O", "2e", 0.1166, 0.25, 0.7938], ["O", "2e", 0.6147, 0.25, 0.9649], ["O", "4f", 0.4634, 0.516, 0.3206]], "relaxed_in": "r²SCAN", "starting_structure": "a calculated one from the Alexandria database"}, "ground_state": {"method": "r²SCAN", "program": "dft", "energy_above_hull_meV_per_atom": 14, "band_gap_eV": 3.54, "band_gap_with_spin_orbit_eV": 3.42, "magnetic_order": "none"}, "notes_on_the_results": {"on_the_method": {"known_error": "In our tests on 35 oxides of early transition metals to which it gave over 4 eV, HSE06's gap was always wider than the measured one, mostly an edge of absorption, by 1.0 eV on average."}}, "run_times": {"this_property": ["HSE06 single point with band energies, 2 runs (14 atoms): 7 s (18 k-points, bands at 3 k-points) and 27 s (24 k-points, bands at 6 k-points) on 16 vCPUs.", "HSE06+SOC single point with band energies (14 atoms, 18 k-points, bands at 3 k-points): 2.4 min on 16 vCPUs (Intel Xeon).", "Together these used 47 vCPU-minutes."]}}